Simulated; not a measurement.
{"formula": "Gd4GaSbS9", "space_group": "Aea2", "property": "relaxed structure and ground state", "method": {"name": "RPBE", "program": "dft", "in_general": "The crystal is relaxed with density functional theory in a plane-wave PAW code, using RPBE, a GGA functional, with spin. DFT starts from a learned potential's guess (PET-MAD or PET-OMat) where that lies near the starting structure, and from the starting structure too where the guess goes far. A few collinear magnetic orders are tried wherever a moment survives, and the relaxation keeps the starting symmetry unless such an order lowers it. All this is at 0 K, for perfectly ordered crystals, without zero-point energy, spin–orbit coupling, a Hubbard U or long-range dispersion forces."}, "caution": "Some of these results are doubtful; see the notes after them.", "values": {"volume_Å3_per_atom": 23.76, "density_g_per_cm3": 5.17, "formation_energy_eV_per_atom": -1.485, "band_gap_eV": 1.42, "least_direct_gap_eV": 1.42, "magnetic_order": "antiferromagnetic", "net_spin_moment_μB_per_formula_unit": 0.0, "largest_atomic_spin_moment_μB": 6.9}, "structure": {"cell": {"a": 13.781, "b": 14.211, "c": 14.558}, "sites": [["Gd", "8b", 0.0975, 0.1704, 0], ["Gd", "8b", 0.1057, 0.1101, 0.455], ["Gd", "8b", 0.1887, 0.1642, 0.72], ["Gd", "8b", 0.1915, 0.3895, 0.4929], ["Ga", "8b", 0.0896, 0.3939, 0.2287], ["Sb", "8b", 0.114, 0.4205, 0.7698], ["S", "4a", 0, 0, 0.0051], ["S", "4a", 0, 0, 0.6384], ["S", "8b", 0.0163, 0.1919, 0.8185], ["S", "8b", 0.0722, 0.2552, 0.5743], ["S", "8b", 0.0828, 0.0922, 0.2616], ["S", "8b", 0.0989, 0.4103, 0.9395], ["S", "8b", 0.1872, 0.3002, 0.1343], ["S", "8b", 0.198, 0.4835, 0.3161], ["S", "8b", 0.2463, 0.2311, 0.3889], ["S", "8b", 0.245, 0.0584, 0.0711]], "relaxed_in": "RPBE", "starting_structure": "a measured one from the Crystallography Open Database", "before_relaxation": {"space_group": "Aea2", "cell": {"a": 13.573, "b": 13.896, "c": 14.098}, "sites": [["Gd", "8b", 0.101, 0.172, 0], ["Gd", "8b", 0.1039, 0.1115, 0.4466], ["Gd", "8b", 0.1817, 0.1657, 0.7164], ["Gd", "8b", 0.1859, 0.3907, 0.4893], ["Ga", "8b", 0.0923, 0.3948, 0.2267], ["Sb", "8b", 0.1127, 0.4204, 0.7597], ["S", "4a", 0, 0, 0.0077], ["S", "4a", 0, 0, 0.6365], ["S", "8b", 0.0072, 0.1948, 0.8212], ["S", "8b", 0.0677, 0.253, 0.5746], ["S", "8b", 0.0815, 0.0936, 0.2481], ["S", "8b", 0.0994, 0.41, 0.9325], ["S", "8b", 0.19, 0.3021, 0.1313], ["S", "8b", 0.1973, 0.4885, 0.314], ["S", "8b", 0.2459, 0.2342, 0.3832], ["S", "8b", 0.249, 0.0572, 0.0691]]}}, "measured": ["Measured at an unlisted temperature: a = 13.573 Å, b = 13.896 Å and c = 14.098 Å (Chen et al., Journal of the American Chemical Society, 2011; COD 4105841). The relaxed volume is 7.2% larger. In the measured cell, the relaxed fractional coordinates put every atom within 0.16 Å of its measured place."], "notes_on_the_results": {"notes": ["Relaxed Gd₄GaSbS₉: space group Aea2, 60 atoms in the primitive cell, 23.76 Å³ per atom, 5.17 g/cm³", "Neighbours: Gd1 has 7 S (6 at 2.77 to 2.96 and 1 at 3.52 Å) [2 more S at 3.97 to 4.02 Å]. Gd2 has 7 S (6 at 2.74 to 2.85 and 1 at 3.42 Å) [2 more S at 3.83 Å]. Gd3 has 8 S (6 at 2.78 to 2.96 and 2 at 3.37 to 3.69 Å). Gd4 has 7 S at 2.76 to 3.08 Å. Ga has 4 S (1 at 2.31, 2 at 2.34 and 1 at 2.35 Å) [GaS₄ tetrahedron, angles 105 to 113°]. Sb has 4 S (2 at 2.48, 1 at 2.72 and 1 at 2.82 Å) [SbS₄, all to one side, with angles of 82 to 161°]. S1 has 4 Gd (2 at 2.77 and 2 at 3.08 Å). S2 has 2 Ga at 2.35 Å (112° apart) and 4 Gd (2 at 3.42 and 2 at 3.69 Å). S3 has 1 Ga at 2.31 Å and 2 Gd at 2.80 and 2.89 Å. S4 and S9 have 4 Gd at 2.74 to 2.96 Å. S5 has 2 Sb at 2.48 and 2.72 Å and 2 Gd at 2.84 and 3.37 Å. S6 has 1 Sb at 2.48 Å and 4 Gd (3 at 2.84 to 3.01 and 1 at 3.52 Å). S7 has 1 Ga at 2.34 Å and 3 Gd (1 at 2.87, 1 at 2.94 and 1 at 2.96 Å). S8 has 1 Ga at 2.34 Å, 1 Sb at 2.82 Å and 2 Gd at 2.90 and 2.93 Å. S10 has 4 Gd (2 at 2.76, 1 at 2.78 and 1 at 2.79 Å). The shortest Gd–Sb distance is 3.81 Å, Sb–Sb 3.87 Å, Ga–Ga 3.90 Å and Gd–Ga 3.93 Å.", "Formation energy: −1.485 eV per atom, from ferromagnetic hcp Gd (space group P6_3/mmc), α-Ga (space group Cmce), rhombohedral Sb (space group R-3m) and orthorhombic S₈ (space group Fddd).", "Magnetism: undecided, since the lowest states are too close to rank with confidence. One has a net moment of 7.0 μB per formula unit, and the results here are for another, which is antiferromagnetic, with no net moment. Spins are parallel out to 4.07 Å, and opposed in all of the Gd2–Gd3 pairs at 4.10 Å and in all of the Gd2–Gd4 pairs at 4.18 Å. The pairs that S bridges at over 140° are Gd–S–Gd at 5.36 to 6.82 Å (146 to 161°), all parallel; and Gd–S–Gd at 5.54 to 6.99 Å (142 to 177°), all opposed. The moments within atomic spheres, whose radii are about 0.4 of each atom's shortest bond and so grow with it, are Gd1 ±6.90, Gd2 ±6.89, Gd3 ±6.89, Gd4 ±6.89 μB.", "This is the lowest state found from 64 collinear starts. On the structure relaxed from parallel spins, rougher runs with fewer k-points give the states these energies in meV per Gd, by the share of pairs that are opposed: all of Gd1–Gd4 at 4.07 Å, all of Gd2–Gd3 at 4.10 Å, none of Gd2–Gd4 at 4.24 Å, all of Gd1–Gd3 at 4.27 Å, all of Gd1–Gd1 at 5.54 Å, all of Gd4–Gd4 at 6.14 Å and all of Gd3–Gd3 at 6.99 Å, −2.8; none of Gd1–Gd4 at 4.07 Å, all of Gd2–Gd3 at 4.10 Å, all of Gd2–Gd4 at 4.24 Å, none of Gd1–Gd3 at 4.27 Å, all of Gd1–Gd1 at 5.54 Å, all of Gd4–Gd4 at 6.14 Å and all of Gd3–Gd3 at 6.99 Å, −2.8; all of Gd1–Gd4 at 4.07 Å, all of Gd2–Gd3 at 4.10 Å, all of Gd2–Gd4 at 4.24 Å, all of Gd1–Gd3 at 4.27 Å, all of Gd1–Gd1 at 5.54 Å, all of Gd4–Gd4 at 6.14 Å and all of Gd3–Gd3 at 6.99 Å, −2.7; this order (none of Gd1–Gd4 at 4.07 Å, all of Gd2–Gd3 at 4.10 Å, all of Gd2–Gd4 at 4.24 Å, all of Gd1–Gd3 at 4.27 Å, all of Gd1–Gd1 at 5.54 Å, all of Gd4–Gd4 at 6.14 Å and all of Gd3–Gd3 at 6.99 Å), −2.7; parallel, 0. With the full k-points, and relaxed only where that promised a gain, this state lies 2.7 meV per Gd below parallel spins. Relaxing this order promised next to no gain, so its structure is the one to which the parallel start relaxed. The order that is lowest in the list has no final run to set against this one, so the pattern of the opposed spins is in doubt. The list leaves out further states, from −2.7 up.", "Band gap (RPBE): 1.42 eV, direct, at a point near k = (0.33, 0, 0). The conduction bands are as low at the zone-boundary point k = (0.5, 0, 1), to within 0.01 eV. Here k is in the reciprocal axes of the conventional cell."], "on_the_method": {"caveats": ["Relaxing this order promised next to no gain, so its structure is the one to which the parallel start relaxed. The order that is lowest in the list has no final run to set against this one, so the pattern of the opposed spins is in doubt."]}}, "run_times": {"this_calculation": ["The learned potential PET-OMat, first guess at the structure, which DFT may not use (60 atoms): 10 s on 4 vCPUs (Intel Xeon).", "RPBE single point, 61 runs (spin-polarised): from 11 s (60 atoms, 4 k-points, light settings) to 2.9 min (60 atoms, 32 k-points) on 16 vCPUs, summing to 26 min.", "RPBE single point, 8 runs (60 atoms, 4 k-points, spin-polarised, light settings): 26 to 36 s each on 4 vCPUs (AMD EPYC), summing to 4.2 min.", "RPBE relaxation (60 atoms, 8 k-points, spin-polarised, 8 steps): 5.8 min on 16 vCPUs (Intel Xeon).", "RPBE single point with band energies, 3 runs (60 atoms, 32 k-points, spin-polarised): from 2.2 min (bands at 9 k-points) to 6.0 min (bands at 39 k-points) on 16 vCPUs, summing to 12 min.", "Together these used 12 vCPU-hours."]}}